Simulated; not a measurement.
{"material": "HfH₂ on β-Ga₂O₃(010)", "family": "contacts to zinc oxide and gallium oxide", "design": {"semiconductor": "beta-Ga2O3", "face": "(010)", "contact": "HfH2"}, "name": "HfH₂ on β-Ga₂O₃(010)", "semiconductor": "beta-Ga2O3", "semiconductor_face": "(010)", "contact": "HfH2", "contact_structure": "relaxed from COD 2310961", "contact_space_group": "I4/mmm", "spin": "none, so any magnetic order is left out", "terminating_element": null, "segregated_element": null, "method": "Periodic cells of alternating semiconductor and contact, each with two interfaces and its own orientation of the contact, which takes the strain. The learned potential PET-MAD chose each cell's endings and arrangement. The DFT code then relaxed all but the semiconductor's middle in r²SCAN (PAW, 480 eV). A barrier joins r²SCAN's Fermi level to the bulk's HSE06 band edges through the electrostatic potential in that middle. It and the interface energy are means of the cell's two interfaces. The interface energy is against the bulk semiconductor and the strained contact, whose strain energy is the learned potential's, at the chemical potentials given, which are in the middle of any range that is left free, and against the pure element for any added atoms. That with no reservoir has each cell at the potentials that favour it least, of those that the two crystals allow. A relaxation has settled once its forces are under 0.12 eV/Å and the next step promises under 0.03 eV, or once they are under 0.35 eV/Å and two steps have gained under 0.03 eV.", "check_against_measurements": {"summary": "This method failed its comparison with measurements on such contacts. Against published electron barriers of 28 contacts on ZnO and β-Ga₂O₃, it was 0.57 eV off (root mean square), and 0.28 eV too low on average. The difference between two contacts was 0.75 eV off, which is worse than the 0.25 eV of predicting none, as it makes barriers vary with the metal far more than measured ones do. Compounds and interface energies are unchecked. That comparison came before the search was made to favour stoichiometric faces, and a rerun of most of its cases was still worse than predicting none. The calculated gaps of ZnO and β-Ga₂O₃ are only 2.50 and 4.19 eV, against a measured 3.35 (as quoted in Allen's thesis, University of Canterbury, 2008) and 4.88 (as quoted by Mock et al., Physical Review B 96, 245205, 2017), so hole barriers are probably too low. So these values are this method's, and aren't known to be a real contact's.", "properties": {}}, "notes": ["every interface is clean and at 0 K; the search lets the outer 3 to 4 Å of each crystal mix, which for a reactive metal can take up most or all of the contact, as that may be only 11 Å thick", "the search is short and can miss the lowest arrangement, and the barriers have no image lowering or band bending", "the k-mesh is shifted to leave out the zone's centre, so states at a band's very edge aren't sampled; a negative barrier means that the Fermi level lies in the band, and its size is rough", "in choosing the cells, any more or less O than a stoichiometric face has was priced at whichever end of the semiconductor's range of chemical potentials favours it least"], "caution": "Some of these results are doubtful; see the notes after them.", "electron_barrier_eV": 0.09, "hole_barrier_eV": 4.1, "hse06_band_gap_eV": 4.19, "interface_energy_J_per_m2": -2.17, "interface_energy_with_no_reservoir_J_per_m2": -0.16, "values_are": "means over the cells", "cells_without_a_result": 0, "barrier_standard_error_eV": 0.51, "barrier_standard_error_is": "from the difference between a cell's two interfaces", "chemical_potentials_against_the_elements_eV": {"Ga": -2.61, "O": -1.74, "Hf": -0.8, "H": -0.4}, "cells": [{"contact_face": "(101)", "contact_strains_percent": [6.2, -2.9], "area_angstrom2": 69.1, "formula": "H71Ga60Hf42O97", "electron_barrier_eV": 0.09, "hole_barrier_eV": 4.1, "interface_energy_J_per_m2": -2.17, "rough_electron_barriers_at_the_semiconductors_upper_and_lower_faces_from_the_field_in_its_middle_eV": [-0.42, 0.6], "k_mesh": [6, 2, 1], "largest_force_eV_per_angstrom": 0.302, "relaxation_settled": true, "thickest_mixed_layer_angstrom": 1.5, "contact_atoms": 113, "contact_atoms_over_3.6_angstrom_from_the_semiconductors": 61, "structure_from_the_learned_potential": {"lattice_angstrom": [[5.808, 0.0, 0.0], [2.884, 11.902, 0.0], [-0.287, 2.592, 40.423]], "species": ["Hf", "Hf", "Hf", "Hf", "Hf", "Hf", "Hf", "H", "H", "H", "H", "H", "H", "H", "H", "H", "H", "H", "H", "O", "O", "Hf", "Hf", "Hf", "Hf", "H", "Hf", "H", "O", "Hf", "Hf", "O", "O", "O", "Ga", "Ga", "O", "O", "Ga", "Ga", "Ga", "Ga", "O", "O", "O", "O", "O", "O", "Ga", "Ga", "Ga", "O", "Ga", "O", "O", "O", "O", "O", "Ga", "Ga", "Ga", "Ga", "Ga", "Ga", "O", "O", "O", "O", "O", "O", "Ga", "Ga", "Ga", "Ga", "O", "O", "O", "O", "O", "O", "Ga", "Ga", "Ga", "Ga", "O", "O", "O", "O", "O", "O", "Ga", "Ga", "Ga", "Ga", "O", "O", "O", "O", "O", "O", "Ga", "Ga", "Ga", "Ga", "O", "O", "O", "O", "O", "O", "Ga", "Ga", "Ga", "Ga", "O", "O", "O", "O", "O", "O", "Ga", "Ga", "Ga", "Ga", "O", "O", "O", "O", "O", "O", "Ga", "Ga", "Ga", "Ga", "O", "O", "O", "O", "O", "O", "Ga", "Ga", "Ga", "Ga", "O", "O", "O", "O", "O", "O", "Ga", "Ga", "Ga", "O", "O", "O", "Ga", "O", "O", "O", "O", "Ga", "Ga", "O", "O", "Ga", "Ga", "O", "O", "O", "Ga", "Ga", "Ga", "Ga", "O", "O", "O", "O", "O", "O", "Hf", "H", "O", "Hf", "O", "Hf", "O", "Hf", "Hf", "Hf", "Hf", "O", "H", "O", "H", "H", "H", "H", "H", "H", "H", "H", "H", "H", "H", "H", "H", "Hf", "Hf", "Hf", "Hf", "Hf", "Hf", "Hf", "H", "H", "H", "H", "H", "H", "H", "H", "H", "H", "H", "H", "H", "H", "Hf", "Hf", "Hf", "Hf", "Hf", "Hf", "Hf", "H", "H", "H", "H", "H", "H", "H", "H", "H", "H", "H", "H", "H", "H", "Hf", "Hf", "Hf", "Hf", "Hf", "Hf", "Hf", "H", "H", "H", "H", "H", "H", "H", "H", "H", "H", "H", "H", "H", "H"], "cartesian_positions_angstrom": [[8.65, 11.768, -16.078], [5.702, 6.71, -15.998], [2.818, 8.332, -16.027], [5.843, 10.066, -16.038], [5.725, 3.251, -15.967], [2.924, 1.472, -16.005], [2.822, 4.9, -15.861], [3.846, 10.04, -15.535], [3.829, 3.244, -15.424], [6.647, 4.98, -15.358], [0.912, 1.528, -15.38], [6.722, 8.357, -15.333], [3.82, 6.679, -15.278], [2.358, 5.911, -14.163], [8.586, 11.712, -14.121], [5.941, 9.928, -14.008], [5.81, 6.818, -13.928], [2.698, 8.311, -13.928], [2.374, 4.002, -13.851], [2.938, 1.596, -13.93], [5.705, 3.235, -13.738], [3.913, 10.008, -13.58], [6.58, 5.112, -13.33], [0.9, 1.421, -13.299], [3.863, 6.777, -13.19], [4.436, 4.941, -13.19], [6.701, 11.647, -13.227], [7.936, 10.076, -12.818], [4.696, 11.586, -12.557], [6.752, 8.471, -12.542], [3.739, 3.062, -12.51], [4.713, 8.508, -12.421], [4.88, 1.318, -12.272], [1.912, 2.351, -11.738], [2.235, 6.172, -11.079], [5.294, 5.444, -10.947], [4.074, 3.875, -10.695], [6.873, 7.816, -10.659], [7.067, 10.614, -10.457], [1.491, 1.258, -10.217], [4.376, 0.907, -9.247], [4.232, 10.947, -9.248], [5.744, 9.803, -9.217], [2.662, 5.825, -9.242], [2.633, 9.988, -9.179], [5.587, 5.964, -9.173], [5.933, 1.99, -9.093], [2.81, 2.081, -9.05], [3.108, 3.969, -8.995], [5.863, 7.881, -9.011], [2.93, 6.954, -7.739], [4.505, 7.886, -7.652], [5.839, 4.898, -7.66], [1.584, 3.888, -7.632], [7.183, 8.012, -7.645], [4.335, 11.854, -7.579], [4.304, 0.035, -7.564], [4.242, 4.008, -7.538], [7.406, 10.037, -7.531], [1.308, 1.887, -7.506], [4.368, 10.816, -6.074], [4.326, 1.092, -6.068], [2.976, 4.089, -6.028], [5.697, 7.821, -6.042], [2.775, 9.894, -6.055], [5.918, 2.007, -6.044], [5.944, 9.798, -6.124], [2.744, 2.088, -6.082], [2.866, 6.02, -6.134], [5.876, 5.904, -6.111], [5.802, 4.873, -4.557], [2.89, 7.029, -4.557], [7.328, 10.013, -4.557], [1.364, 1.888, -4.557], [4.192, 3.996, -4.557], [4.5, 7.906, -4.557], [1.58, 3.888, -4.557], [7.111, 8.013, -4.557], [4.309, 0.045, -4.557], [4.382, 11.857, -4.557], [4.339, 10.824, -3.038], [4.352, 1.078, -3.038], [2.982, 4.062, -3.038], [5.709, 7.839, -3.038], [2.729, 9.947, -3.038], [5.962, 1.955, -3.038], [5.926, 9.839, -3.038], [2.766, 2.062, -3.038], [2.847, 5.996, -3.038], [5.844, 5.906, -3.038], [5.802, 4.873, -1.519], [2.89, 7.029, -1.519], [7.328, 10.013, -1.519], [1.364, 1.888, -1.519], [4.192, 3.996, -1.519], [4.5, 7.906, -1.519], [1.58, 3.888, -1.519], [7.111, 8.013, -1.519], [4.309, 0.045, -1.519], [4.382, 11.857, -1.519], [4.339, 10.824, 0.0], [4.352, 1.078, 0.0], [2.982, 4.062, 0.0], [5.709, 7.839, 0.0], [2.729, 9.947, 0.0], [5.962, 1.955, 0.0], [5.926, 9.839, 0.0], [2.766, 2.062, 0.0], [2.847, 5.996, 0.0], [5.844, 5.906, 0.0], [5.802, 4.873, 1.519], [2.89, 7.029, 1.519], [7.328, 10.013, 1.519], [1.364, 1.888, 1.519], [4.192, 3.996, 1.519], [4.5, 7.906, 1.519], [1.58, 3.888, 1.519], [7.111, 8.013, 1.519], [4.309, 0.045, 1.519], [4.382, 11.857, 1.519], [4.339, 10.824, 3.038], [4.352, 1.078, 3.038], [2.982, 4.062, 3.038], [5.709, 7.839, 3.038], [2.729, 9.947, 3.038], [5.962, 1.955, 3.038], [5.926, 9.839, 3.038], [2.766, 2.062, 3.038], [2.847, 5.996, 3.038], [5.844, 5.906, 3.038], [5.802, 4.873, 4.557], [2.89, 7.029, 4.557], [7.328, 10.013, 4.557], [1.364, 1.888, 4.557], [4.192, 3.996, 4.557], [4.5, 7.906, 4.557], [1.58, 3.888, 4.557], [7.111, 8.013, 4.557], [4.309, 0.045, 4.557], [4.382, 11.857, 4.557], [4.358, 10.823, 6.066], [4.361, 1.046, 6.083], [2.981, 4.079, 6.054], [5.724, 7.82, 6.016], [2.76, 9.932, 6.062], [5.964, 1.936, 6.108], [5.944, 9.86, 6.092], [2.798, 2.061, 6.125], [2.816, 6.014, 6.126], [5.838, 5.886, 6.11], [7.366, 10.002, 7.537], [1.4, 1.87, 7.554], [2.849, 7.096, 7.6], [4.494, 7.909, 7.533], [1.547, 3.843, 7.585], [7.059, 8.058, 7.567], [5.799, 4.89, 7.666], [4.46, 11.859, 7.624], [4.403, 0.019, 7.657], [4.149, 4.088, 7.678], [2.948, 9.797, 8.966], [5.627, 7.776, 9.004], [2.881, 3.987, 9.116], [2.88, 1.989, 9.138], [6.012, 5.949, 9.172], [4.419, 10.864, 9.144], [4.477, 1.062, 9.162], [5.99, 9.818, 9.161], [6.106, 1.876, 9.209], [2.818, 6.844, 9.428], [2.967, 8.433, 10.356], [1.631, 5.672, 10.502], [1.568, 1.825, 10.665], [7.026, 10.044, 10.75], [4.382, 0.078, 10.745], [4.81, 8.048, 10.794], [4.385, 11.487, 10.883], [3.727, 5.722, 12.572], [6.36, 10.51, 12.586], [3.77, 2.613, 12.691], [4.294, 0.649, 12.702], [6.804, 7.667, 12.723], [6.464, 4.081, 12.752], [4.755, 7.464, 12.799], [3.652, 9.211, 12.835], [4.354, 11.092, 12.869], [0.404, 0.958, 12.871], [1.728, 5.848, 13.253], [1.75, 2.494, 13.397], [4.656, 4.214, 13.723], [7.565, 9.184, 13.82], [2.657, 0.583, 14.003], [8.401, 11.019, 14.156], [5.632, 6.1, 14.214], [2.77, 7.399, 14.256], [5.556, 8.877, 14.303], [2.632, 4.207, 14.283], [5.616, 2.519, 14.441], [6.813, 10.359, 15.241], [3.068, 9.223, 15.319], [6.927, 8.083, 15.344], [1.728, 2.442, 15.573], [4.57, 10.897, 15.664], [1.76, 5.856, 15.709], [4.679, 0.752, 15.658], [4.63, 4.17, 15.714], [4.586, 7.554, 15.855], [2.688, 0.731, 16.23], [2.672, 4.15, 16.284], [2.657, 10.938, 16.321], [2.674, 7.528, 16.405], [5.577, 9.22, 16.386], [5.592, 5.869, 16.365], [5.619, 2.441, 16.349], [3.649, 9.252, 17.132], [6.511, 10.984, 17.056], [3.646, 2.429, 16.94], [3.651, 5.827, 17.031], [0.773, 0.732, 16.952], [6.552, 4.164, 16.993], [6.522, 7.518, 17.143], [5.544, 9.239, 18.446], [2.662, 10.939, 18.384], [5.595, 2.441, 18.399], [5.551, 5.845, 18.433], [2.686, 0.742, 18.323], [2.672, 4.144, 18.363], [2.636, 7.534, 18.453], [3.594, 9.239, 19.09], [6.52, 10.945, 19.033], [3.638, 2.442, 18.99], [3.599, 5.835, 19.07], [0.748, 0.731, 19.003], [6.54, 4.148, 19.036], [6.492, 7.542, 19.116], [7.458, 9.247, 19.743], [4.579, 10.944, 19.69], [1.702, 2.443, 19.644], [1.659, 5.844, 19.737], [4.606, 0.749, 19.654], [4.591, 4.141, 19.674], [4.546, 7.536, 19.758], [3.563, 9.238, 21.127], [6.496, 10.937, 21.077], [3.631, 2.442, 21.025], [3.576, 5.843, 21.104], [0.721, 0.74, 21.039], [6.517, 4.149, 21.066], [6.455, 7.541, 21.148], [7.425, 9.23, 21.779], [4.542, 10.944, 21.714], [1.683, 2.44, 21.666], [1.631, 5.851, 21.778], [4.582, 0.738, 21.676], [4.569, 4.147, 21.698], [4.498, 7.538, 21.794], [5.473, 9.246, 22.404], [2.598, 10.947, 22.369], [5.548, 2.444, 22.309], [5.494, 5.841, 22.408], [2.632, 0.747, 22.335], [2.618, 4.144, 22.34], [2.572, 7.538, 22.495], [7.38, 9.215, 23.835], [4.502, 10.983, 23.741], [1.657, 2.423, 23.704], [1.615, 5.809, 23.84], [4.571, 0.736, 23.717], [4.543, 4.147, 23.754], [4.475, 7.55, 23.842]]}, "structure_relaxed_in_r2scan": {"lattice_angstrom": [[5.808, 0.0, 0.0], [2.884, 11.902, 0.0], [-0.124, 2.297, 40.623]], "species": ["Hf", "Hf", "Hf", "Hf", "Hf", "Hf", "Hf", "H", "H", "H", "H", "H", "H", "H", "H", "H", "H", "H", "H", "O", "O", "Hf", "Hf", "Hf", "Hf", "H", "Hf", "H", "O", "Hf", "Hf", "O", "O", "O", "Ga", "Ga", "O", "O", "Ga", "Ga", "Ga", "Ga", "O", "O", "O", "O", "O", "O", "Ga", "Ga", "Ga", "O", "Ga", "O", "O", "O", "O", "O", "Ga", "Ga", "Ga", "Ga", "Ga", "Ga", "O", "O", "O", "O", "O", "O", "Ga", "Ga", "Ga", "Ga", "O", "O", "O", "O", "O", "O", "Ga", "Ga", "Ga", "Ga", "O", "O", "O", "O", "O", "O", "Ga", "Ga", "Ga", "Ga", "O", "O", "O", "O", "O", "O", "Ga", "Ga", "Ga", "Ga", "O", "O", "O", "O", "O", "O", "Ga", "Ga", "Ga", "Ga", "O", "O", "O", "O", "O", "O", "Ga", "Ga", "Ga", "Ga", "O", "O", "O", "O", "O", "O", "Ga", "Ga", "Ga", "Ga", "O", "O", "O", "O", "O", "O", "Ga", "Ga", "Ga", "Ga", "O", "O", "O", "O", "O", "O", "Ga", "Ga", "Ga", "O", "O", "O", "Ga", "O", "O", "O", "O", "Ga", "Ga", "O", "O", "Ga", "Ga", "O", "O", "O", "Ga", "Ga", "Ga", "Ga", "O", "O", "O", "O", "O", "O", "Hf", "H", "O", "Hf", "O", "Hf", "O", "Hf", "Hf", "Hf", "Hf", "O", "H", "O", "H", "H", "H", "H", "H", "H", "H", "H", "H", "H", "H", "H", "H", "Hf", "Hf", "Hf", "Hf", "Hf", "Hf", "Hf", "H", "H", "H", "H", "H", "H", "H", "H", "H", "H", "H", "H", "H", "H", "Hf", "Hf", "Hf", "Hf", "Hf", "Hf", "Hf", "H", "H", "H", "H", "H", "H", "H", "H", "H", "H", "H", "H", "H", "H", "Hf", "Hf", "Hf", "Hf", "Hf", "Hf", "Hf", "H", "H", "H", "H", "H", "H", "H", "H", "H", "H", "H", "H", "H", "H"], "cartesian_positions_angstrom": [[8.64, 11.868, -16.158], [5.721, 6.801, -16.081], [2.88, 8.419, -16.193], [5.885, 10.165, -16.149], [5.77, 3.364, -15.956], [2.984, 1.599, -15.997], [2.824, 5.08, -16.088], [3.851, 10.147, -15.705], [3.808, 3.423, -15.462], [6.701, 5.101, -15.45], [0.956, 1.635, -15.437], [6.771, 8.452, -15.559], [3.806, 6.768, -15.483], [2.614, 5.616, -14.196], [8.688, 11.76, -14.207], [6.01, 9.937, -14.082], [5.877, 6.928, -14.052], [2.786, 8.326, -14.128], [2.282, 3.908, -13.169], [3.023, 1.668, -13.93], [5.72, 3.294, -13.695], [3.968, 10.037, -13.74], [6.67, 5.185, -13.418], [0.978, 1.502, -13.374], [3.929, 6.781, -13.215], [4.485, 4.952, -13.056], [6.722, 11.714, -13.322], [8.045, 10.047, -12.823], [4.748, 11.584, -12.677], [6.704, 8.474, -12.544], [3.847, 3.057, -12.456], [4.685, 8.582, -12.469], [4.982, 1.24, -12.307], [1.997, 2.185, -11.684], [2.216, 6.175, -11.088], [5.135, 5.647, -10.987], [4.114, 3.892, -10.661], [6.909, 7.87, -10.679], [7.021, 10.654, -10.472], [1.513, 1.202, -10.211], [4.368, 0.9, -9.24], [4.228, 10.936, -9.236], [5.758, 9.81, -9.145], [2.66, 5.817, -9.203], [2.63, 9.989, -9.18], [5.624, 6.0, -9.17], [5.936, 1.952, -9.08], [2.806, 2.071, -8.991], [3.118, 3.965, -9.007], [5.868, 7.893, -9.017], [2.928, 6.947, -7.736], [4.496, 7.9, -7.629], [5.847, 4.921, -7.68], [1.582, 3.887, -7.592], [7.175, 8.014, -7.618], [4.331, 11.857, -7.562], [4.299, 0.024, -7.546], [4.254, 4.016, -7.534], [7.4, 10.034, -7.552], [1.305, 1.893, -7.519], [4.364, 10.813, -6.083], [4.327, 1.09, -6.079], [2.979, 4.089, -6.057], [5.694, 7.823, -6.068], [2.762, 9.911, -6.042], [5.924, 1.99, -6.024], [5.944, 9.804, -6.084], [2.748, 2.086, -6.05], [2.865, 6.02, -6.114], [5.87, 5.906, -6.098], [5.802, 4.873, -4.557], [2.89, 7.029, -4.557], [7.328, 10.013, -4.557], [1.364, 1.888, -4.557], [4.192, 3.996, -4.557], [4.5, 7.906, -4.557], [1.58, 3.888, -4.557], [7.111, 8.013, -4.557], [4.309, 0.045, -4.557], [4.382, 11.857, -4.557], [4.339, 10.824, -3.038], [4.352, 1.078, -3.038], [2.982, 4.062, -3.038], [5.709, 7.839, -3.038], [2.729, 9.947, -3.038], [5.962, 1.955, -3.038], [5.926, 9.839, -3.038], [2.766, 2.062, -3.038], [2.847, 5.996, -3.038], [5.844, 5.906, -3.038], [5.802, 4.873, -1.519], [2.89, 7.029, -1.519], [7.328, 10.013, -1.519], [1.364, 1.888, -1.519], [4.192, 3.996, -1.519], [4.5, 7.906, -1.519], [1.58, 3.888, -1.519], [7.111, 8.013, -1.519], [4.309, 0.045, -1.519], [4.382, 11.857, -1.519], [4.339, 10.824, 0.0], [4.352, 1.078, 0.0], [2.982, 4.062, 0.0], [5.709, 7.839, 0.0], [2.729, 9.947, 0.0], [5.962, 1.955, 0.0], [5.926, 9.839, 0.0], [2.766, 2.062, 0.0], [2.847, 5.996, 0.0], [5.844, 5.906, 0.0], [5.802, 4.873, 1.519], [2.89, 7.029, 1.519], [7.328, 10.013, 1.519], [1.364, 1.888, 1.519], [4.192, 3.996, 1.519], [4.5, 7.906, 1.519], [1.58, 3.888, 1.519], [7.111, 8.013, 1.519], [4.309, 0.045, 1.519], [4.382, 11.857, 1.519], [4.339, 10.824, 3.038], [4.352, 1.078, 3.038], [2.982, 4.062, 3.038], [5.709, 7.839, 3.038], [2.729, 9.947, 3.038], [5.962, 1.955, 3.038], [5.926, 9.839, 3.038], [2.766, 2.062, 3.038], [2.847, 5.996, 3.038], [5.844, 5.906, 3.038], [5.802, 4.873, 4.557], [2.89, 7.029, 4.557], [7.328, 10.013, 4.557], [1.364, 1.888, 4.557], [4.192, 3.996, 4.557], [4.5, 7.906, 4.557], [1.58, 3.888, 4.557], [7.111, 8.013, 4.557], [4.309, 0.045, 4.557], [4.382, 11.857, 4.557], [4.343, 10.827, 6.079], [4.348, 1.054, 6.078], [2.967, 4.1, 6.06], [5.716, 7.838, 6.062], [2.748, 9.937, 6.049], [5.971, 1.91, 6.091], [5.93, 9.865, 6.059], [2.781, 2.062, 6.073], [2.833, 6.04, 6.136], [5.821, 5.896, 6.087], [7.344, 9.99, 7.552], [1.401, 1.833, 7.563], [2.828, 7.154, 7.632], [4.487, 7.934, 7.584], [1.545, 3.86, 7.519], [7.043, 8.061, 7.511], [5.799, 4.903, 7.643], [4.459, 11.812, 7.636], [4.36, 0.014, 7.602], [4.16, 4.079, 7.635], [2.809, 9.961, 8.998], [5.507, 7.771, 9.152], [2.883, 3.926, 9.038], [2.882, 1.999, 9.019], [5.967, 5.927, 9.159], [4.444, 10.766, 9.166], [4.489, 1.071, 9.102], [5.995, 9.707, 9.246], [6.093, 1.933, 9.156], [2.765, 6.799, 9.417], [2.71, 7.783, 11.026], [1.619, 5.498, 10.387], [1.577, 1.771, 10.67], [7.498, 10.071, 10.622], [4.31, 0.108, 10.641], [4.784, 7.804, 10.914], [4.371, 11.622, 10.776], [3.8, 5.47, 12.623], [6.227, 10.461, 12.548], [3.817, 2.534, 12.757], [4.308, 0.478, 12.624], [6.685, 7.572, 12.66], [6.591, 3.998, 12.729], [4.703, 7.357, 12.895], [3.908, 9.195, 13.087], [4.279, 11.121, 12.749], [0.374, 1.024, 12.856], [1.848, 5.842, 13.146], [1.818, 2.425, 13.517], [4.786, 4.056, 13.753], [7.679, 9.227, 13.386], [2.668, 0.506, 13.958], [8.451, 10.964, 14.171], [5.761, 5.976, 14.155], [2.787, 7.286, 14.241], [5.785, 8.687, 14.323], [2.709, 4.145, 14.358], [5.735, 2.454, 14.472], [6.831, 10.325, 15.17], [2.988, 9.096, 15.224], [6.79, 7.595, 15.483], [1.796, 2.346, 15.641], [4.638, 10.719, 15.633], [1.844, 5.717, 15.765], [4.711, 0.634, 15.646], [4.725, 4.076, 15.766], [4.648, 7.456, 15.755], [2.681, 0.612, 16.16], [2.759, 4.051, 16.326], [2.679, 10.766, 16.201], [2.744, 7.452, 16.304], [5.732, 9.06, 16.269], [5.683, 5.784, 16.311], [5.667, 2.33, 16.334], [3.71, 9.129, 17.071], [6.574, 10.831, 17.041], [3.687, 2.299, 17.0], [3.715, 5.739, 17.062], [0.787, 0.598, 16.943], [6.612, 4.058, 17.062], [6.604, 7.436, 17.231], [5.645, 9.118, 18.405], [2.741, 10.813, 18.337], [5.654, 2.33, 18.42], [5.633, 5.731, 18.443], [2.76, 0.616, 18.31], [2.734, 4.024, 18.417], [2.727, 7.423, 18.422], [3.681, 9.129, 19.044], [6.607, 10.824, 19.004], [3.694, 2.312, 19.034], [3.676, 5.726, 19.093], [0.822, 0.616, 18.986], [6.582, 4.045, 19.09], [6.585, 7.436, 19.128], [7.556, 9.137, 19.725], [4.658, 10.827, 19.674], [1.755, 2.318, 19.696], [1.738, 5.732, 19.783], [4.683, 0.619, 19.667], [4.64, 4.02, 19.738], [4.628, 7.427, 19.767], [3.698, 9.092, 21.12], [6.629, 10.799, 21.076], [3.746, 2.307, 21.093], [3.686, 5.693, 21.166], [0.857, 0.604, 21.064], [6.62, 3.995, 21.154], [6.587, 7.383, 21.201], [7.554, 9.097, 21.779], [4.683, 10.793, 21.728], [1.816, 2.302, 21.766], [1.731, 5.688, 21.862], [4.722, 0.592, 21.708], [4.675, 4.013, 21.815], [4.633, 7.393, 21.831], [5.613, 9.092, 22.449], [2.743, 10.797, 22.375], [5.662, 2.297, 22.399], [5.603, 5.702, 22.526], [2.772, 0.598, 22.398], [2.737, 3.994, 22.472], [2.686, 7.397, 22.475], [7.543, 9.053, 23.839], [4.703, 10.771, 23.758], [1.837, 2.26, 23.789], [1.772, 5.653, 23.895], [4.769, 0.548, 23.735], [4.732, 3.986, 23.841], [4.665, 7.36, 23.87]]}}], "notes_on_the_results": {"notes": ["in cell 1 one or more of the contact's atoms have at least four O neighbours, as in their oxide, which the mixed layer's thickness can miss; the barrier is that of this reacted interface", "in cell 1 the two interfaces together hold much more O than the semiconductor's formula gives, as the search could add and remove atoms; a real contact with less O to draw on could have another barrier", "at electron barriers under 0.31 eV the Fermi level is inside r²SCAN's own conduction band, whose electrons may hold the barrier up", "in its cell the two crystals have mixed, so the interface isn't abrupt: the barrier there is that of the mixed layer found, and not of the contact's own crystal and face, and the interface energy includes the heat of that reaction, as far as this thin cell and short search let it go", "the search could add or remove atoms at the chemical potentials given, as if from a reservoir, and the interface energy includes what that gained; had the two crystals been their only source, with pure elements left over, the same cells would give −0.16 J/m², or less if those elements reacted in turn", "the learned potential has this contact's own cell up to 5% from r²SCAN's, so its choice of cells, and the strain energy that the interface energy rests on, are less sure", "the valence edge is the highest level on the k-mesh, without spin–orbit coupling, so the gap and the hole barrier may be a little over this method's converged values"]}, "run_times": ["structure search with the learned potential PET-MAD, 3 runs (254 to 270 atoms): 1,189 to 1,869 s each on 16 vCPUs (AMD EPYC).", "r²SCAN relaxation (270 atoms): 953 s on 16 vCPUs (Intel Xeon).", "r²SCAN single point (270 atoms): 5,144 s on 16 vCPUs (Intel Xeon)."]}